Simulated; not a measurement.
{"formula": "FrKH2", "space_group": "R-3m", "property": "spin–orbit splittings at the band edges", "method": {"name": "r²SCAN with spin–orbit coupling", "program": "dft", "known_error": "In our tests on 11 semiconductors with no atom heavier than tellurium, r²SCAN's split-off energies were typically 5% under the measured ones (in Carrier and Wei, arXiv:cond-mat/0403409), while its gaps are usually too narrow, and its spin splittings have had only one test against measurement (Sakano et al., arXiv:1205.3005)."}, "notes": ["The bands, and so the gap, were made self-consistent with spin–orbit coupling, with no atom moved.", "The crystal has an inversion, which with time reversal keeps every level twofold, so no band's spins are split.", "Coordinates of k are in the reciprocal axes of the conventional cell.", "The remaining notes are on the crystal's structure and ground state.", "Nearly all the compounds of Fr from which the hull is built are copies of like elements' compounds, so a missing competing phase is likelier than usual.", "The gap in r²SCAN+rVV10 is typically 20 to 30% too narrow, by our tests."], "structure": {"cell": {"a": 4.228, "c": 21.177}, "sites": [["Fr", "3a", 0, 0, 0], ["K", "3b", 0, 0, 0.5], ["H", "6c", 0, 0, 0.2388]], "relaxed_in": "r²SCAN+rVV10", "starting_structure": "a guess, made by putting other elements into another crystal's structure, with its cell estimated from like compounds, by learned potentials and a fit to DFT's volumes"}, "values": {"r²SCAN_gap_without_the_coupling_eV": 2.54, "r²SCAN_gap_with_the_coupling_eV": 2.52, "valence_top_at": "Γ", "conduction_bottom_at": "zone-boundary point k = (0, 0.5, 1)", "valence_spin_splitting_meV": 0, "valence_spin_splitting_coefficient_α_eV_Å": 0, "conduction_spin_splitting_meV": 0, "conduction_spin_splitting_coefficient_α_eV_Å": 0}, "ground_state": {"method": "r²SCAN+rVV10", "program": "dft", "energy_above_hull_meV_per_atom": 23, "magnetic_order": "none"}, "notes_on_the_results": {"notes": ["Without the coupling, neither edge is a threefold level that lies clear of the other bands, so no split-off energy is given."]}, "run_times": {"this_property": ["r²SCAN single point, 2 runs (4 atoms): 4 s (108 k-points) and 7 s (392 k-points) on 4 vCPUs (Intel Xeon).", "r²SCAN single point with band energies, 2 runs (4 atoms, 108 k-points): 4 s (bands at 8 k-points) and 5 s (bands at 68 k-points) on 4 vCPUs (Intel Xeon).", "r²SCAN+SOC single point with band energies (4 atoms, 108 k-points, with a search for the band edges over many further k-points): 24 s on 16 vCPUs (Intel Xeon).", "Together these used 7.7 vCPU-minutes."]}}